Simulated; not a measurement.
{"material": "amorphous Al₃O₃N", "defect": "Ga in place of Al", "method": "These results are calculated by density functional theory, in the hybrid HSE06 unless a key names another functional. The film is modelled by 6 periodic cells, with no surface, which were chosen from 12 for a low energy and a wide gap. First the learned potential PET-MAD-S 1.6 quenched them from the melt at about 60 K/ps, with springs to keep hot anions from pairing. r²SCAN then aged each by keeping whichever of over 100 local disturbances lowered it, and r²SCAN+rVV10 relaxed it to zero stress. Plain r²SCAN then relaxed its atoms once more. Each site is a random Al atom of a cell. The film only relaxes about the defect, and isn't melted or annealed with it, so an impurity that was there during growth may be bonded otherwise. Our plane-wave PAW DFT code relaxed each charge at fixed volume and spin, first in r²SCAN (500 eV) from distorted starts and from the neighbouring charges' structures, and then in HSE06 (450 eV) from the best of those, at the k-point (¼, ¼, ¼), with Γ too for the band edges. Spin–orbit coupling and zero-point motion are left out. Charged cells have Kumagai and Oba's correction, and vertical levels that of Gake et al., both in our own code, with the film's dielectric constants from perturbation theory in r²SCAN, at Γ in one to three of its cells.", "known_error": "In our tests, mostly on vacancies, H and main-group guests in oxides and nitrides, a site's thermodynamic level in HSE06 moved by 0.05 eV in VASP at the same structures (root mean square), by 0.2 in a cell four times as large, and by 0.2 with 60% more starts, which moved a mean of six sites by 0.1. Most hardly moved, and a few by 1 eV or more. Those starts moved HSE06's vertical levels by 0.4 eV, and formation energies in both HSE06 and r²SCAN by 0.2, apart from two sites in Si₃N₄. Where we compared them, HSE06's gaps of such cells lay from about 1.5 eV under measured ones (SiO₂ and AlN) to about 1 over (Nb₂O₅), so whether a level near an edge is in a real film's gap isn't settled.", "check_against_measurements": "We found no measured level of an identified defect in an amorphous nitride. In HSE06, eleven vertical levels in amorphous oxides were 0.9 eV from measured absorption, photoemission and detrapping energies (root mean square), which misses our bar of 0.6, though an absorption also has the attraction that these leave out. The error in a change was 1.2 eV, against 2.1 for predicting none. HSE06's thermodynamic levels in two silicate glasses failed against redox potentials in melts: under 80% of pairs were in order, and changes were worse than predicting none. A melt compensates each charge and these cells don't, and the errors follow the defect's charge, by about 1 eV for each unit.", "definitions": "A level is the Fermi level at which two relaxed charges are equal in energy, whatever barrier lies between them. A vertical level keeps the atoms of its first charge, and has no attraction between electron and hole. Each method's edges are its own highest filled and lowest empty levels of the same cell with nothing added. They can be tail states, and they and the film's own traps can lie on the miscoordinated atoms that a fast quench leaves. U is the level at which a charge gains an electron less that at which it loses one. It is given only at sites where every carrier is on or beside the defect, and the spin on the Ga changes in both steps with no bond between anions made or broken, so its mean needn't be the difference of the mean levels. A carrier counts as spread if under about half of it lies in a sphere of 15 atoms' volume. So small a cell can't hold a shallow, hydrogen-like state. A state with no unpaired electron is spin-restricted. Each method has its own state of each charge, which is the lowest that it found, except that one with a spread carrier has to be 0.7 eV lower to count, and one with a carrier trapped elsewhere 0.5 eV. Charges that weren't tried can be lower, as the film itself can trap further carriers. A bond is any contact within 0.45 Å of the covalent radii's sum that no third atom bridges at over 80°. Formation energies have the Fermi level at the method's own valence edge, and exchange atoms with α-Ga and fcc Al. They leave out what the glass itself gained, where undoing the defect shows a gain. If the Ga held all the change, its formal valence would be the charge plus 3. An atom's spin or share is that in its Voronoi cell.", "charges_tried": ["+1", "0", "−1", "−2"], "site": "6 of 6", "place_angstrom": [2.73, 2.69, -0.15], "bonds_of_the_Al_that_was_there_in_r2scan": "O at 1.78, O at 1.85, O at 1.88, N at 1.91, O at 2.01 Å", "the_host_cells_atoms_by_number_of_bonds_in_r2scan": {"Al": {"4": 30, "5": 16, "6": 2}, "N": {"3": 3, "4": 13}, "O": {"3": 41, "4": 7}}, "structure_before_relaxing_made_from_the_r2scan_host": {"lattice_angstrom": [[10.571, -0.073, -0.04], [-0.075, 10.86, 0.079], [-0.041, 0.079, 10.579]], "positions_angstrom": {"Al1": [8.94, 5.71, 9.36], "Al2": [2.01, 1.91, 4.9], "Al3": [0.2, 10.23, 4.51], "Al4": [6.07, 4.54, 8.64], "Al5": [5.34, 1.67, 9.8], "Al6": [-0.13, 4.74, 6.77], "Al7": [8.74, 5.24, 4.25], "Al8": [7.99, 3.13, 10.71], "Al9": [10.03, 6.71, 1.65], "Al10": [9.63, 2.26, 4.95], "Al11": [1.57, 8.31, 3.0], "Al12": [0.08, 1.65, 10.36], "Al13": [0.91, 4.6, 4.06], "Al14": [5.03, 9.9, 1.09], "Al15": [8.02, 10.0, 6.24], "Al16": [2.28, 0.01, 1.42], "Al17": [7.71, 8.81, 0.85], "Al18": [6.19, 1.69, 6.81], "Al19": [0.58, 1.85, 7.75], "Al20": [6.01, 4.5, 5.49], "Al21": [3.66, 4.23, 3.68], "Al22": [4.29, 7.11, 2.81], "Al23": [0.39, 4.37, 10.06], "Al24": [3.97, 7.96, 8.19], "Al25": [6.89, 2.9, 3.47], "Al26": [0.96, 7.15, 8.51], "Al27": [0.68, 9.63, 7.32], "Al28": [5.46, 6.88, 0.22], "Al29": [6.91, 6.31, 2.73], "Al30": [8.07, 0.53, 8.9], "Al31": [3.58, 2.64, 7.57], "Al32": [5.37, 4.1, 1.15], "Al33": [3.34, 5.34, 9.46], "Al34": [7.77, 6.62, 6.83], "Al35": [6.03, 8.68, 5.1], "Al36": [4.52, 1.37, 3.05], "Al37": [3.59, 10.78, 6.03], "Al38": [0.26, 7.02, 5.55], "Al39": [7.05, 8.45, 8.53], "Al40": [7.52, 11.0, 3.33], "Al41": [3.05, -0.09, 9.0], "Al42": [10.13, 9.89, 1.95], "Al43": [3.09, 5.43, 6.42], "Al44": [9.74, 9.33, 10.04], "Al45": [2.92, 8.38, 5.62], "Al46": [2.58, 8.2, 10.83], "Al47": [1.9, 5.64, 1.59], "N48": [0.14, 8.69, 8.81], "N49": [0.01, 5.43, 8.49], "N50": [9.47, 8.42, 1.13], "N51": [4.31, 8.11, 1.16], "N52": [7.45, 0.49, 7.2], "N53": [2.71, 7.12, 9.28], "N54": [7.9, 9.62, 9.66], "N55": [7.01, 4.77, 4.01], "N56": [1.32, 5.42, 5.65], "N57": [7.09, 8.33, 6.63], "N58": [5.13, 5.26, 10.09], "N59": [9.25, 6.0, 5.9], "N60": [1.43, 7.4, 1.42], "N61": [3.48, 4.44, 7.88], "N62": [2.2, 4.49, 0.18], "N63": [1.21, 10.09, 2.79], "O64": [1.08, 2.79, 9.23], "O65": [9.74, 1.16, 8.77], "O66": [9.87, 5.59, 0.27], "O67": [1.92, 9.99, 5.71], "O68": [6.73, 9.95, 1.81], "O69": [4.72, 3.17, 2.85], "O70": [8.3, 1.82, 3.95], "O71": [3.13, 5.62, 2.83], "O72": [9.85, 9.91, 6.1], "O73": [6.52, 5.28, 7.01], "O74": [3.47, 1.07, 4.45], "O75": [7.2, 1.65, 10.07], "O76": [4.47, 1.2, 6.82], "O77": [6.24, 2.77, 5.45], "O78": [7.74, 4.36, 9.42], "O79": [10.08, 2.88, 6.63], "O80": [7.02, 7.21, 0.99], "O81": [1.45, 0.26, 8.03], "O82": [3.75, 7.12, 6.61], "O83": [4.87, 10.8, 10.08], "O84": [4.46, 9.4, 5.41], "O85": [5.84, 7.48, 3.78], "O86": [4.27, 4.78, 5.21], "O87": [4.53, 2.68, 0.38], "O88": [7.04, 3.47, 1.54], "O89": [7.08, 10.03, 4.72], "O90": [3.51, 9.62, 7.82], "O91": [3.01, 7.87, 3.92], "O92": [5.48, 7.89, 9.13], "O93": [0.49, 5.39, 2.6], "O94": [2.13, 3.34, 3.87], "O95": [10.22, -0.06, 0.38], "O96": [9.8, 2.95, 0.26], "O97": [0.29, 8.17, 4.24], "O98": [2.08, 2.31, 6.61], "O99": [2.36, 9.97, 10.57], "O100": [8.01, 6.91, 8.58], "O101": [8.71, 6.39, 2.9], "O102": [9.22, 10.39, 3.33], "O103": [3.4, 1.7, 9.1], "O104": [0.41, 1.23, 4.7], "O105": [5.68, 2.77, 8.27], "O106": [5.38, 5.71, 2.01], "O107": [9.87, 3.87, 4.27], "O108": [1.27, 7.86, 6.74], "O109": [6.21, 1.24, 3.05], "O110": [3.98, 0.13, 1.93], "O111": [1.74, 1.57, 0.8], "Ga112": [2.73, 2.69, -0.15]}}, "gap_in_hse06_ev": 3.96, "gap_in_r2scan_ev": 3.12, "levels": [{"charges": "+1/0", "above_valence_edge_in_hse06_ev": 0.49, "below_conduction_edge_in_hse06_ev": 3.47, "above_valence_edge_in_r2scan_ev": -0.11, "notes_on_hse06": ["Here a carrier lies mainly on the film's atoms beyond the defect's first neighbours at charge +1, in a trap that the film has anyway or that the defect made."]}, {"charges": "0/−1", "above_valence_edge_in_hse06_ev": 4.02, "below_conduction_edge_in_hse06_ev": -0.06, "above_valence_edge_in_r2scan_ev": 3.31, "notes_on_hse06": ["Here it lies above the conduction edge, so charge −1 is at best metastable."]}, {"charges": "−1/−2", "above_valence_edge_in_hse06_ev": 2.61, "below_conduction_edge_in_hse06_ev": 1.36, "above_valence_edge_in_r2scan_ev": 1.98}, {"charges": "0/−2", "above_valence_edge_in_hse06_ev": 3.31, "below_conduction_edge_in_hse06_ev": 0.65, "above_valence_edge_in_r2scan_ev": 2.65}], "vertical_levels": [{"from_charge": "−1", "to_charge": "0", "above_valence_edge_in_hse06_ev": 1.18, "below_conduction_edge_in_hse06_ev": 2.78}, {"from_charge": "−1", "to_charge": "−2", "above_valence_edge_in_hse06_ev": 4.41, "below_conduction_edge_in_hse06_ev": -0.45, "notes_on_hse06": ["Here it lies within the conduction band."]}, {"from_charge": "−2", "to_charge": "−1", "above_valence_edge_in_hse06_ev": 0.93, "below_conduction_edge_in_hse06_ev": 3.03}], "u_by_charge_in_hse06_ev": {"−1": -1.42}, "states_in_hse06": [{"charge": "+1", "unpaired_electrons": 1, "carriers": "some trapped elsewhere in the film", "lowest_of_the_charges_tried_at_fermi_levels": "below 0.49 eV", "formation_energy_in_r2scan_ev": 2.89, "correction_included_in_hse06_ev": 0.27, "bonds_of_the_added_Ga": "O at 1.84, N at 1.92, O at 1.92, O at 1.93, O at 2.17 Å", "atoms_with_most_spin": [{"atom": "N48", "spin": 0.86, "from_the_added_atom_angstrom": 5.8, "bonds": "Al at 1.81, Al at 1.89, Al at 1.96 Å"}], "unpaired_electrons_tried_in_either_method": [1], "starts": {"HSE06": 3, "r²SCAN": 8}, "largest_force_ev_per_angstrom": 0.036}, {"charge": "0", "unpaired_electrons": 0, "lowest_of_the_charges_tried_at_fermi_levels": "above 0.49 eV and below 3.31 eV", "formation_energy_in_r2scan_ev": 2.79, "bonds_of_the_added_Ga": "O at 1.84, N at 1.92, O at 1.93, O at 1.93, O at 2.16 Å", "unpaired_electrons_tried_in_either_method": [0], "starts": {"HSE06": 1, "r²SCAN": 7}, "largest_force_ev_per_angstrom": 0.016}, {"charge": "−1", "unpaired_electrons": 1, "carriers": "on or beside the defect", "formation_energy_in_r2scan_ev": 6.1, "correction_included_in_hse06_ev": 0.13, "bonds_of_the_added_Ga": "O at 1.84, N at 1.92, O at 1.95 Å", "atoms_with_most_spin": [{"atom": "Ga112", "spin": 0.38}, {"atom": "Al36", "spin": 0.11, "from_the_added_atom_angstrom": 3.0, "bonds": "O at 1.72, O at 1.77, O at 1.81, O at 1.86 Å"}], "unpaired_electrons_tried_in_either_method": [1], "starts": {"HSE06": 1, "r²SCAN": 12}, "largest_force_ev_per_angstrom": 0.027, "relaxed_positions_of_atoms_that_moved_over_0.15_angstrom": {"Al31": [3.46, 2.59, 7.66], "Al32": [5.53, 4.11, 1.17], "Al36": [4.48, 1.46, 2.88], "Al37": [3.6, 10.87, 5.87], "O64": [0.95, 2.8, 9.08], "O69": [4.91, 3.27, 2.95], "O87": [4.8, 2.59, 0.52], "O111": [1.63, 1.43, 0.7], "Ga112": [2.88, 2.79, 0.74]}}, {"charge": "−2", "unpaired_electrons": 0, "carriers": "on or beside the defect", "lowest_of_the_charges_tried_at_fermi_levels": "above 3.31 eV", "formation_energy_in_r2scan_ev": 8.09, "correction_included_in_hse06_ev": 0.62, "bonds_of_the_added_Ga": "O at 1.87, N at 1.96, Al at 2.62 Å", "unpaired_electrons_tried_in_either_method": [0, 2], "starts": {"HSE06": 1, "r²SCAN": 28}, "largest_force_ev_per_angstrom": 0.037, "relaxed_positions_of_atoms_that_moved_over_0.15_angstrom": {"Al12": [0.1, 1.61, 10.19], "Al32": [5.54, 4.05, 1.2], "Al33": [3.31, 5.15, 9.5], "Al36": [4.53, 1.61, 2.53], "Al37": [3.69, 10.96, 5.59], "Al45": [2.97, 8.49, 5.74], "N58": [5.11, 5.11, 10.13], "O64": [0.96, 2.81, 9.04], "O65": [9.73, 1.05, 8.63], "O67": [2.03, 10.11, 5.59], "O69": [5.06, 3.36, 2.99], "O74": [3.48, 1.24, 4.17], "O76": [4.46, 1.22, 6.65], "O83": [5.03, 10.65, 10.08], "O87": [4.93, 2.41, 0.67], "O88": [7.23, 3.54, 1.57], "O90": [3.42, 9.43, 7.88], "O92": [5.48, 7.74, 9.14], "O94": [2.1, 3.47, 4.02], "O103": [3.59, 1.54, 9.07], "O111": [1.63, 1.44, 0.66], "Ga112": [2.67, 2.89, 1.2]}}]}